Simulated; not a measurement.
{"formula": "ZnAs", "space_group": "Cm", "property": "orbital make-up of the electronic states", "method": {"name": "r²SCAN, with Löwdin's projections of the states", "program": "our DFT code", "known_error": "In our tests on 61 crystals, our DFT code and VASP agreed within 0.05 eV on a centre and 1 point on a share nine times in ten, but another choice of orbitals often changes a share by 10 to 60% of itself, and typically moves a centre by 0.1 eV, or by 0.3 for an early metal's d and 0.7 for a metal's p."}, "notes": ["Our DFT code projects the states on free atoms' orbitals, made orthogonal by Löwdin's method, and our own script averages over energy, so counts and shares are approximate.", "A shell's centre is the mean energy of the middle 80% of its filled states, over all its element's atoms, and its marks are the means around their 10% and 90% points. Its count includes its share of the bonds, so a formally empty shell has one too.", "In our tests against measurement (in arXiv:1505.05245 and arXiv:2007.11150), r²SCAN put the d states of Zn and Cd 1.6 to 3.2 eV too high.", "Energies are from the Fermi level, and states are counted down to −17 eV. A shell may have gaps between its marks, so its centre is a mean and needn't be a level. Weight in a distant band can pull a mark far out, and the centre too.", "Densities of states are of both spins, and are converged to about 5%, except beside narrow peaks and in dips. Those at the Fermi level are averaged over about 0.1 eV, so beside a steep edge they take in its tail.", "The rest of the states lies in shells that aren't named, such as most elements' outer s, or in no orbital, as between the atoms. Most metals' empty p shells aren't projected on, so their neighbours' counts and shares take in part of that weight."], "values": {"filled_shells": {"Zn 3d": {"electrons_per_atom": 10.0, "centre_eV": -7.37, "lower_mark_eV": -7.7, "upper_mark_eV": -7.0}, "As 4s": {"electrons_per_atom": 1.8, "centre_eV": -11.06, "lower_mark_eV": -12.9, "upper_mark_eV": -5.6}, "As 4p": {"electrons_per_atom": 4.2, "centre_eV": -3.11, "lower_mark_eV": -6.9, "upper_mark_eV": -0.9}}, "states_at_the_fermi_level_per_eV_per_atom": 0.091, "mean_states_per_eV_per_atom_in_ranges_from_the_fermi_level": {"−1.5 to 0 eV": 0.35, "−0.3 to 0 eV": 0.14, "0 to 0.3 eV": 0.051, "0 to 1.5 eV": 0.13}, "shares_at_the_fermi_level_percent": {"As 4p": 86, "Zn 3d": 3, "As 4s": 2, "the rest": 9}, "states_at_the_fermi_level_per_eV_per_atom_of_its_element": {"Zn 3d": 0.005, "As 4s": 0.005, "As 4p": 0.16}}, "structure": {"cell": {"a": 7.262, "b": 4.221, "c": 5.905, "beta": 114.36}, "sites": [["Zn", "2a", 0, 0, 0], ["Zn", "2a", 0.0356, 0, 0.5199], ["As", "2a", 0.3294, 0, 0.9617], ["As", "2a", 0.344, 0, 0.4048]], "relaxed_in": "r²SCAN", "starting_structure": "a calculated one from the Alexandria database"}, "ground_state": {"method": "r²SCAN", "program": "our DFT code", "energy_above_hull_meV_per_atom": 70, "magnetic_order": "none"}, "notes_on_the_results": {"notes": ["Within 1.5 eV of the Fermi level the density of states, per eV and atom and averaged over about 0.1 eV, is highest (0.64) at the lower end of that range. Within 1.5 eV of the Fermi level it is lowest (0.044) at +0.20 eV.", "The remaining notes are on the crystal's structure and ground state.", "The crystal's relaxation began in space group P1 with 4 atoms in the primitive cell, and ended within 0.03 Å of the higher symmetry of space group Cm.", "Another structure of this formula, a measured one (COD 4340532) in space group Pbca, lies 46 meV per atom below the crystal."]}, "run_times": {"this_property": ["Our DFT code, r²SCAN single point with density of states (4 atoms, 770 k-points, 4,320-point k-mesh for the density of states): 65 s on 16 vCPUs (Intel Xeon)."]}}